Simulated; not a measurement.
{"formula": "BaFeNiP2", "space_group": "I-4m2", "property": "magnetic ground state among collinear orders", "method": {"name": "r²SCAN", "program": "dft", "known_error": "On metals of V to Ni other than oxides and halides in our tests, it told rightly whether a magnet has a net moment or is an antiferromagnet in 82 of 96, made strong magnets' net moments 14% too large on average, and gave moments to 13 of 22 that have no magnetic order. Its competing phases and elements may have used any of our builds. Put on one zero, their energies agreed within 0.13 meV per atom in nine of ten, but about one magnetic run in fifty ended in another state."}, "notes": ["The moments are spins alone, and a site's is that within a sphere whose radius is about 0.4 of its atom's shortest bond.", "Plain r²SCAN's moments in the antiferromagnetic metals that we tested were about right where the measured ones are large, but 1 to 2 μB too high where those are about 2 μB or less. Plain r²SCAN also gives moments, small or large, to many metals that have no magnetic order."], "caution": "Some of these results are doubtful; see the notes after them.", "values": {"magnetic_order": "antiferromagnetic", "kind_of_order_is_decided_in_this_method": true, "net_moment_μB_per_formula_unit": 0.0, "site_moments_μB": {"Fe": [2.31, -2.31]}, "list_of_orders": [{"order": "the ground state's order (spins opposed in all of the Fe–Fe pairs at 3.86 Å and half at 6.74 Å)", "energy_meV_per_magnetic_atom": -205}, {"order": "spins opposed in half of the Fe–Fe pairs at 3.86 Å and half at 6.74 Å", "energy_meV_per_magnetic_atom": -29}, {"order": "parallel spins (1.7 μB on Fe)", "energy_meV_per_magnetic_atom": 0}, {"order": "spins opposed in none of the Fe–Fe pairs at 3.86 Å and all at 6.74 Å (1.6 μB on Fe)", "energy_meV_per_magnetic_atom": 9.2}]}, "structure": {"cell": {"a": 3.889, "c": 12.329}, "sites": [["Ba", "2a", 0, 0, 0], ["Fe", "2c", 0, 0.5, 0.25], ["Ni", "2d", 0, 0.5, 0.75], ["P", "4e", 0, 0, 0.342]], "relaxed_in": "r²SCAN", "starting_structure": "a calculated one from the Open Quantum Materials Database"}, "ground_state": {"method": "r²SCAN", "program": "dft", "energy_above_hull_meV_per_atom": 0}, "notes_on_the_results": {"notes": ["By their coarse meshes of k-points, the list's energies can be several meV off.", "Spins are opposed in all of the Fe–Fe pairs at 3.89 Å and in none at 5.50 Å. The spins form alternating (110) layers, 2.8 Å apart.", "This is the lowest state found from ten collinear starts. The list's distances and energies, per Fe, are from rougher runs with fewer k-points, on the structure relaxed from parallel spins. With the two compared states relaxed and with the full k-points, this state lies 216 meV per Fe below parallel spins. The list leaves out the state without moments, which lies at +273."]}}